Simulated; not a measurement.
{"formula": "BaMn2FeH8", "space_group": "P-3", "property": "electric field gradients and quadrupole couplings", "method": {"name": "r²SCAN", "program": "dft", "known_error": "In our tests on 74 crystals, none a known magnet or with a U, 83 quadrupole couplings lay typically 10% from the measured ones, but small ones can be far off, and in four salts with nearly degenerate d orbitals Fe's Mössbauer splittings were mostly 1.6 to 3 times too large."}, "notes": ["The gradients are for atoms at rest. Vzz is the tensor's principal value of largest size. A coupling is the size of eQVzz/h, for the isotope's tabulated quadrupole moment Q (Stone, IAEA, INDC(NDS)-0833, 2021). A site's number counts its element's sites in the structure's order.", "The gradients are those of the magnetic state, whose order, uneven filling of the orbitals or slight distortion can give a site a gradient or an asymmetry that the structure's symmetry forbids. Where it makes a site's atoms differ, the largest is given. An NQR line leaves out the hyperfine field of that order, which would split it.", "Our tests had no ²H.", "The remaining notes are on the crystal's structure and ground state.", "r²SCAN can choose the wrong magnetic order, or give one to a crystal that really has none."], "caution": "The crystal's structure or ground state is in some doubt; see the notes after the results.", "values": {"sites": {"Ba": {"Vzz_1e21_V_per_m2": -7.69, "asymmetry": 0.0, "isotope": "137Ba", "quadrupole_coupling_size_MHz": 43.9, "highest_NQR_line_MHz": 21.9}, "Mn": {"Vzz_1e21_V_per_m2": 0.076, "asymmetry": 0.0, "Vzz_axis": "along c (towards a neighbouring H)", "isotope": "55Mn", "quadrupole_coupling_size_MHz": 0.605, "highest_NQR_line_MHz": 0.182}, "Fe": {"Vzz_1e21_V_per_m2": -1.91, "asymmetry": 0.0}, "H1": {"Vzz_1e21_V_per_m2": 0.31, "asymmetry": 0.0, "isotope": "2H", "quadrupole_coupling_size_MHz": 0.021, "highest_NQR_line_MHz": 0.016}, "H2": {"Vzz_1e21_V_per_m2": 0.83, "asymmetry": 0.07, "isotope": "2H", "quadrupole_coupling_size_MHz": 0.058, "highest_NQR_line_MHz": 0.044}}}, "structure": {"cell": {"a": 4.529, "c": 6.798}, "sites": [["Ba", "1a", 0, 0, 0], ["Mn", "2d", "1/3", "2/3", 0.4019], ["Fe", "1b", 0, 0, 0.5], ["H", "2d", "1/3", "2/3", 0.1267], ["H", "6g", 0.0936, 0.3169, 0.6356]], "relaxed_in": "r²SCAN", "starting_structure": "a calculated one from the Alexandria database"}, "ground_state": {"method": "r²SCAN", "program": "dft", "energy_above_hull_meV_per_atom": 0, "magnetic_order": "antiferromagnetic"}, "notes_on_the_results": {"notes": ["By Löwdin's projections, Mn's d orbitals hold 5.42 electrons, and dxy + dx²−y² − (dxz + dyz)/2 − dz² is +0.03, with z along the axis of Vzz. These counts move charge from anions to cations, so they compare only between sites with like neighbours, and to about 0.03 electron. A positive imbalance makes Vzz more positive, but uneven p orbitals, which aren't counted, often outweigh it.", "The remaining notes are on the crystal's structure and ground state.", "Without a U, the gap in r²SCAN of a compound with moments on an open d shell can be several times too narrow."]}, "run_times": {"this_property": ["r²SCAN single point with electric field gradients (12 atoms, 384 k-points, spin-polarised): 28 s on 16 vCPUs (Intel Xeon).", "r²SCAN single point (12 atoms, 384 k-points, spin-polarised): 28 s on 16 vCPUs (Intel Xeon).", "Together these used 15 vCPU-minutes."]}}